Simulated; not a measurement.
{"formula": "Mn5TiO12", "space_group": "C2/m", "property": "electronic permittivity and Born charges", "method": {"name": "HSE06 perturbation theory, with the ions held, on the structure from r²SCAN+U+rVV10 (U = 1.7 eV on Mn and 1.4 eV on Ti), in its magnetic order", "program": "dft", "known_error": "In our tests of HSE06 on 15 magnetic insulators, beside four in which it gave no value or didn't finish, the electronic permittivity was typically 6% from the measured one, and no crystal's mean error was much over 10%, except in two compounds of Eu, whose values were 20 and 51% too high, but no tested crystal was made of layers or chains."}, "notes": ["The indices and the reflectance, at normal incidence, hold well below the gap and above the vibrations, and the polarisability is by Clausius and Mossotti's relation. A single permittivity is a mean over directions, and the single index and the reflectance follow from the mean electronic permittivity. The principal indices are listed lowest first, and the birefringence is their spread.", "Tensors have x along a and y in the plane of a and b, and a Born tensor is that of the atom at its site's listed position, with a row for each direction of the field. An element's sites are numbered in the structure's order.", "The structure's stability wasn't tested in HSE06.", "The remaining notes are on the crystal's structure and ground state.", "In our tests on oxides, the gap in r²SCAN with a U missed measured ones by 0.5 eV on average, and was about as often too wide as too narrow.", "r²SCAN+U+rVV10 can choose the wrong magnetic order, or give one to a crystal that really has none."], "structure": {"cell": {"a": 4.995, "b": 8.651, "c": 8.984, "beta": 100.67}, "sites": [["Mn", "2a", 0, 0, 0], ["Mn", "4g", 0, 0.3332, 0], ["Mn", "4h", 0, 0.1667, 0.5], ["Ti", "2d", 0, 0.5, 0.5], ["O", "4i", 0.1945, 0, 0.6085], ["O", "4i", 0.3689, 0, 0.1065], ["O", "8j", 0.1313, 0.1667, 0.8939], ["O", "8j", 0.2069, 0.3292, 0.6085]], "relaxed_in": "r²SCAN+U+rVV10 (U = 1.7 eV on Mn and 1.4 eV on Ti)", "starting_structure": "a calculated one from the Alexandria database"}, "values": {"electronic_permittivity": 6.18, "refractive_index": 2.49, "principal_refractive_indices": [1.722, 2.79, 2.79], "birefringence": 1.067, "reflectance_below_the_gap": 0.182, "electronic_polarisability_Å3_per_formula_unit": 28.8, "electronic_permittivity_tensor": [[7.78, 0, 0], [0, 7.78, 0], [0, 0, 2.97]], "born_charges_e": [{"site": "Mn1", "mean": 4.45, "tensor": [[5.99, 0, 0.01], [0, 6.04, 0], [0.02, 0, 1.31]]}, {"site": "Mn2", "mean": 4.45, "tensor": [[6.03, 0, 0], [0, 6.0, 0], [-0.01, 0, 1.31]]}, {"site": "Mn3", "mean": 4.15, "tensor": [[5.51, 0, 0], [0, 5.51, 0], [0, 0, 1.43]]}, {"site": "Ti", "mean": 5.57, "tensor": [[7.33, 0, 0], [0, 7.33, 0], [0, 0, 2.04]]}, {"site": "O1", "mean": -2.32, "tensor": [[-2.95, 0, 0.03], [0, -3.19, 0], [-0.05, 0, -0.81]]}, {"site": "O2", "mean": -2.23, "tensor": [[-2.99, 0, 0], [0, -3.0, 0], [0, 0, -0.7]]}, {"site": "O3", "mean": -2.21, "tensor": [[-2.99, -0.02, 0], [0, -2.99, 0], [0, 0, -0.65]]}, {"site": "O4", "mean": -2.32, "tensor": [[-3.13, -0.11, -0.02], [-0.11, -3.01, 0.03], [0.03, -0.04, -0.81]]}]}, "ground_state": {"method": "r²SCAN+U+rVV10", "program": "dft", "energy_above_hull_meV_per_atom": 104, "magnetic_order": "ferromagnetic"}, "notes_on_the_results": {"notes": ["Light that passes straight through the layers has indices of 2.790 and 2.790, which differ by 0.000."]}, "run_times": {"this_property": ["HSE06 single point (18 atoms, 24 k-points, spin-polarised): 32 s on 16 vCPUs (Intel Xeon).", "HSE06 DFPT permittivity and Born charges with their ground state (18 atoms, 24 k-points, further k-points of its own for the field's response, spin-polarised): 7.1 min on 16 vCPUs (Intel Xeon).", "Together these used 2.0 vCPU-hours."]}}